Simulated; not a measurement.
{"material": "amorphous B₃₇Al₂₉Si₂₅Ti₉ oxide", "family": "silicate glasses and oxynitrides", "design": {"base": "B", "second": "Ti", "second_percent": 9, "third": "Si", "third_percent": 25, "fourth": "Al", "fourth_percent": 29, "nitrogen": 0}, "nominal_atomic_percent": {"Al": 10.86, "B": 13.86, "O": 62.55, "Si": 9.36, "Ti": 3.37}, "method": "One cell of this glass, which learned potentials quenched from the melt and DFT then relaxed. One cell's values scatter about the glass's. Springs kept the hot anions from pairing. So fast a quench leaves more disorder than a real glass has, and the composition may really crystallise or unmix. VASP then calculated the cells in r²SCAN+rVV10 at one k-point, without spin. A cell counts as relaxed if no force is over 0.15 eV/Å. A learned potential proposes how the ions follow a strain or a field, and directions in which it slides are pinned. That can leave one cell's modulus a fifth too high. The moduli are Voigt's averages, an upper bound. Neighbours are counted within 1.32 times the cation's usual distance to its three nearest anions, and their means are over the cations. The mean bond length averages each kind of bond's median. The formation energy is from the elements' crystals and molecules, whose runs had their own cutoff and k-meshes, with no correction. The electrons' responses are plain r²SCAN's. The spectrum is of independent electrons on a finer mesh, with the empty bands raised by HSE06's shift. Tauc's line is fitted where α is 30,000 to 100,000 per cm, and no gap is given where it ends well below the cells' lowest transitions. The index is at 633 nm, from ε∞ in a finite field, with that spectrum's dispersion.", "check_against_measurements": {"summary": "Against measurements on dense films and bulk glasses of oxides and oxynitrides, this method's mean error, and its root-mean-square error in a change, were: density 1% low and 5% (45 cases); Young's modulus 18% low and 21% (29 cases); index 1% high and 3% (34 cases); dielectric constant κ 3% low and 37% (76 cases); Tauc gap 13% low and 23% (31 cases, and 1 with no value). Over amorphous materials of all sorts, they were 1% high and 2% for 50 bond lengths, and 1% high and 13% for 53 coordination numbers. No formation energy or thermal conductivity was compared.", "properties": {"density": {"bar": "met", "least_change_taken_as_resolved": "12%"}, "Young's modulus": {"bar": "missed, with an error in a change of 21% (23% among films), against a bar of 11% and 64% for predicting no change", "least_change_taken_as_resolved": "26%"}, "refractive index": {"bar": "missed, with an error in a change of 4.1% among films, against a bar of 3.5% and 19% for predicting no change", "least_change_taken_as_resolved": "7%"}, "dielectric constant κ": {"bar": "missed, with an error in a change of 37% (45% among films), against a bar of 15% and 90% for predicting no change", "least_change_taken_as_resolved": "57%"}, "Tauc gap": {"bar": "missed, with an error in a change of 23%, against a bar of 9% and 39% for predicting no change", "least_change_taken_as_resolved": "26%"}, "mean bond length": {"bar": "missed, with an error in a change of 2.7% among films, against a bar of 2% and 22% for predicting no change", "least_change_taken_as_resolved": "4%"}, "mean coordination number": {"bar": "missed, with an error in a change of 13% (15% among films), against a bar of 10% and 69% for predicting no change", "least_change_taken_as_resolved": "17%"}}}, "atoms_in_the_cell": {"Al": 10, "B": 14, "O": 62, "Si": 10, "Ti": 3}, "density_g_per_cm3": 2.31, "youngs_modulus_gpa": 65.231, "mean_coordination": 3.784, "mean_bond_length_angstrom": 1.634, "formation_energy_ev_per_atom": -2.88, "static_dielectric_constant": 4.799, "refractive_index": 1.554, "tauc_gap_ev": 4.369, "bulk_modulus_gpa": 45.775, "shear_modulus_gpa": 25.834, "electronic_dielectric_constant": 2.374, "hse06_gap_between_levels_at_gamma_ev": 3.83, "failures": [], "structure_from_the_learned_potential": {"cubic_cell_side_angstrom": 10.945, "positions_angstrom": {"Al": [[7.053, 2.358, 7.599], [8.76, 1.724, 4.741], [3.296, 3.248, 2.199], [4.209, 1.589, 6.247], [7.934, 6.909, 2.693], [4.502, 3.937, 8.091], [9.282, 5.947, 7.917], [0.749, 8.189, 4.093], [4.938, 5.789, 2.942], [3.087, 10.218, 8.065]], "B": [[3.098, 6.087, 7.283], [7.043, 4.329, 3.456], [6.569, 0.411, 5.703], [3.008, 0.489, 1.756], [7.21, 4.471, 5.953], [9.935, 4.94, 1.966], [10.447, 10.752, 3.778], [1.563, 1.55, 7.511], [7.492, 2.294, 2.107], [7.425, 2.418, 10.503], [7.113, 6.691, 6.874], [6.454, 5.95, 9.207], [9.225, 7.385, 5.3], [0.775, 4.423, 3.706]], "O": [[10.624, 0.397, 10.828], [1.529, 4.544, 9.75], [3.883, 6.257, 4.328], [6.549, 6.587, 10.38], [1.112, 2.649, 6.873], [0.505, 9.844, 3.955], [1.728, 0.076, 1.534], [10.24, 4.056, 0.957], [7.511, 6.199, 8.272], [3.472, 3.009, 9.08], [7.933, 3.731, 10.479], [3.34, 2.728, 5.234], [8.653, 7.571, 4.125], [10.559, 7.286, 8.233], [1.115, 7.289, 2.672], [4.384, 4.135, 3.293], [9.739, 0.295, 4.799], [3.374, 3.896, 0.636], [7.738, 3.87, 7.05], [1.593, 2.17, 10.727], [5.295, 2.614, 7.235], [0.873, 0.956, 8.523], [1.948, 4.082, 3.106], [5.34, 0.754, 5.286], [2.786, 0.903, 7.177], [3.27, 1.592, 2.475], [4.764, 6.56, 1.456], [3.16, 10.112, 9.754], [9.777, 5.346, 9.616], [10.467, 4.831, 7.193], [2.083, 7.878, 5.255], [6.395, 7.856, 7.006], [4.78, 8.661, 5.016], [7.354, 1.806, 0.797], [2.683, 8.466, 0.848], [1.639, 9.301, 7.555], [6.565, 5.669, 6.04], [10.216, 0.246, 2.474], [1.954, 6.455, 7.951], [3.39, 4.802, 6.882], [7.969, 1.638, 3.164], [10.533, 4.731, 3.214], [5.116, 8.696, 10.872], [7.084, 3.63, 2.305], [7.132, 1.877, 9.283], [7.315, 3.83, 4.706], [9.056, 5.917, 1.83], [0.878, 6.832, 0.038], [1.048, 4.524, 5.103], [5.433, 5.163, 8.823], [8.612, 6.866, 6.432], [6.685, 5.685, 3.316], [0.072, 9.066, 1.047], [4.034, 10.702, 1.232], [9.877, 2.944, 5.345], [4.624, 9.882, 7.322], [7.517, 1.373, 6.12], [7.005, 7.899, 1.666], [10.596, 7.661, 5.456], [10.179, 2.71, 9.64], [6.9, 10.057, 5.889], [3.865, 7.1, 6.838]], "Si": [[1.216, 7.936, 1.196], [0.326, 1.55, 9.941], [0.016, 3.676, 6.22], [5.661, 9.116, 6.358], [5.854, 7.445, 0.639], [0.193, 10.662, 1.272], [2.557, 3.405, 10.314], [3.738, 9.504, 0.17], [9.516, 3.956, 10.446], [3.675, 7.55, 5.285]], "Ti": [[3.107, 4.332, 4.78], [0.897, 7.853, 7.038], [0.652, 6.03, 9.458]]}}, "structure_relaxed_by_dft": {"cubic_cell_side_angstrom": 10.972, "positions_angstrom": {"Al": [[7.064, 2.368, 7.617], [8.782, 1.711, 4.773], [3.322, 3.292, 2.194], [4.211, 1.588, 6.276], [7.94, 6.941, 2.697], [4.51, 3.948, 8.102], [9.296, 5.951, 7.924], [0.733, 8.146, 4.085], [4.949, 5.807, 2.966], [3.08, 10.224, 8.063]], "B": [[3.091, 6.1, 7.279], [7.064, 4.343, 3.463], [6.569, 0.411, 5.716], [3.049, 0.516, 1.741], [7.214, 4.473, 5.967], [9.977, 4.979, 1.988], [10.458, 10.745, 3.84], [1.578, 1.563, 7.562], [7.544, 2.305, 2.118], [7.46, 2.444, 10.531], [7.112, 6.691, 6.888], [6.462, 5.954, 9.23], [9.22, 7.361, 5.297], [0.797, 4.418, 3.719]], "O": [[10.683, 0.444, 10.914], [1.541, 4.586, 9.763], [3.889, 6.261, 4.344], [6.551, 6.571, 10.416], [1.119, 2.658, 6.917], [0.46, 9.799, 4.012], [1.753, 0.095, 1.601], [10.282, 4.118, 0.956], [7.522, 6.211, 8.294], [3.482, 3.036, 9.109], [7.974, 3.761, 10.513], [3.345, 2.722, 5.264], [8.627, 7.603, 4.141], [10.564, 7.302, 8.211], [1.095, 7.274, 2.643], [4.41, 4.148, 3.313], [9.734, 0.259, 4.856], [3.388, 3.966, 0.637], [7.754, 3.872, 7.062], [1.612, 2.225, 10.782], [5.303, 2.618, 7.255], [0.898, 0.983, 8.589], [1.975, 4.089, 3.12], [5.339, 0.762, 5.305], [2.801, 0.909, 7.223], [3.341, 1.633, 2.428], [4.78, 6.579, 1.479], [3.139, 10.081, 9.752], [9.817, 5.373, 9.621], [10.474, 4.826, 7.2], [2.069, 7.859, 5.244], [6.4, 7.865, 7.006], [4.778, 8.673, 5.019], [7.407, 1.829, 0.802], [2.696, 8.505, 0.888], [1.641, 9.312, 7.522], [6.547, 5.663, 6.065], [10.274, 0.252, 2.539], [1.911, 6.462, 7.894], [3.406, 4.81, 6.896], [8.014, 1.654, 3.187], [10.584, 4.74, 3.228], [5.105, 8.681, 10.876], [7.131, 3.647, 2.311], [7.145, 1.92, 9.307], [7.327, 3.845, 4.716], [9.101, 5.963, 1.875], [0.89, 6.918, 10.941], [1.064, 4.488, 5.122], [5.437, 5.178, 8.826], [8.611, 6.841, 6.432], [6.701, 5.702, 3.321], [0.09, 9.118, 1.076], [4.048, 10.742, 1.172], [9.917, 2.919, 5.357], [4.618, 9.891, 7.323], [7.523, 1.375, 6.137], [7.02, 7.92, 1.651], [10.608, 7.578, 5.431], [10.223, 2.739, 9.689], [6.896, 10.079, 5.895], [3.863, 7.116, 6.842]], "Si": [[1.22, 7.966, 1.185], [0.347, 1.585, 10.003], [0.02, 3.663, 6.241], [5.663, 9.126, 6.362], [5.863, 7.451, 0.636], [0.22, 10.716, 1.32], [2.574, 3.455, 10.345], [3.743, 9.514, 0.15], [9.556, 3.995, 10.474], [3.669, 7.562, 5.287]], "Ti": [[3.13, 4.33, 4.806], [0.854, 7.876, 7.011], [0.658, 6.064, 9.442]]}}, "run_times": ["melt and quench on the learned potential PET-MAD-S 1.6 (with VASP's single points, to correct its pressure), 6 runs (96 to 101 atoms): 5,959 to 6,636 s each on 4 vCPUs (AMD EPYC).", "r²SCAN+rVV10 relaxation in VASP, 6 runs (96 to 101 atoms): 359 to 1,211 s each on 16 vCPUs (AMD EPYC, Intel Xeon).", "r²SCAN response to a field in VASP, 4 runs (96 to 99 atoms): 1,231 to 1,974 s each on 16 vCPUs (AMD EPYC, Intel Xeon).", "r²SCAN response to a field in VASP (again, by damped steps, as the Born charges had missed their sum rule), 3 runs (96 to 99 atoms): 1,518 to 2,927 s each on 16 vCPUs (AMD EPYC, Intel Xeon).", "r²SCAN+rVV10 force constants in VASP, 4 runs (96 to 99 atoms): 507 to 674 s each on 16 vCPUs (AMD EPYC, Intel Xeon).", "r²SCAN+rVV10 elastic constants in VASP, 6 runs (96 to 101 atoms): 1,094 to 1,800 s each on 16 vCPUs (AMD EPYC).", "HSE06 levels in VASP, 4 runs (96 to 99 atoms): 103 to 158 s each on 16 vCPUs (AMD EPYC).", "r²SCAN optical spectrum in VASP, 4 runs (96 to 99 atoms): 501 to 786 s each on 16 vCPUs (AMD EPYC, Intel Xeon)."]}